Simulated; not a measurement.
{"formula": "CsK2Sb", "space_group": "Fm-3m", "property": "point defect", "of": {"defect": "Sb vacancy"}, "method": {"name": "HSE06 supercell at one k-point, with the atoms held where r²SCAN+rVV10 left them after a search in PBEsol, and corrected for its size", "program": "VASP 6.6.1, with our DFT code for the band gap and the permittivities, and pydefect 0.10.1 for the correction", "known_error": "Seven anion vacancies' levels were 0.5 eV from measured ones on average."}, "notes": ["Charges from +3 to −1 were calculated, in a supercell of 48 atoms whose images lie 12.1 Å apart. There, at one mean-value k-point, away from Γ, VASP relaxed ten defect structures with PBEsol, and then, with r²SCAN+rVV10, the best at each charge that the defect held. A relaxation stops, often at its first step in the second functional, once it is predicted to gain under 4 meV more in the first or 8 meV in the second, and that gain is counted. One that runs out of steps may have up to 50 meV left. The size correction (after Kumagai and Oba) uses a static permittivity of 13.3.", "A shallow level's depth isn't the hybrid's own, since the model takes its mass and permittivity from the study in r²SCAN.", "The remaining notes are on the crystal's structure and ground state.", "The gap in r²SCAN+rVV10 is typically 20 to 30% too narrow, by our tests.", "With spin–orbit coupling a gap in r²SCAN+rVV10 is usually too narrow, so it needn't be nearer the real one than the gap without."], "structure": {"cell": {"a": 8.547}, "sites": [["Cs", "4a", 0, 0, 0], ["K", "8c", 0.25, 0.25, 0.25], ["Sb", "4b", 0.5, 0.5, 0.5]], "relaxed_in": "r²SCAN+rVV10", "starting_structure": "a calculated one from the Materials Project"}, "values": {"host_band_gap_eV": 1.77, "stable_charges": [2, 1, 0], "transition_levels": [{"charges": "+2/+1", "above_valence_band_eV": 0.55, "below_conduction_band_eV": 1.22}, {"charges": "+1/0", "above_valence_band_eV": 1.76, "below_conduction_band_eV": 0.01, "kind": "shallow donor"}]}, "ground_state": {"method": "r²SCAN+rVV10", "program": "our DFT code", "energy_above_hull_meV_per_atom": 0, "magnetic_order": "none"}, "notes_on_the_results": {"notes": ["VASP then ran HSE06 on four of the defect's structures and on the perfect cell, with the atoms held. Those are the states that were stable in r²SCAN or might become so, and the hybrid hasn't tested any other charge. The valence-band top is the perfect cell's highest level, moved by r²SCAN's step from its k-point to the true top, and the gap of 1.8 eV is HSE06's by our DFT code. These values leave out spin–orbit coupling, which narrows the ground state's gap by 0.15 eV.", "As the Fermi level rises through the gap, the defect's charge goes from +2 to +1, then 0. (+2/+1) lies 0.55 eV above the valence-band top and 1.22 eV below the conduction-band bottom. (+1/0) is shallow: no deeper state of its electron was found, and a hydrogen-like model with a calculated band mass of 0.19 free-electron masses binds it by roughly 0.015 eV. No negative state was found to be stable in the gap.", "Counting from the valence-band top, the study from r²SCAN+rVV10's energies, in the same gap, has (+2/+1) at 0.55 eV; (+1/0) shallow, about 0.015 eV from the conduction-band bottom by a hydrogen-like model.", "At a charge of +2, with one unpaired electron and 56% of the atoms' spin on eight K, its 8 nearest K (at first 3.70 Å away) move about 0.2 Å outwards, and its 6 nearest Cs (at first 4.27 Å away) move about 0.2 Å outwards. At a charge of +1, its 8 nearest K (at first 3.70 Å away) move about 0.05 Å outwards, and its 6 nearest Cs (at first 4.27 Å away) move about 0.2 Å outwards."]}, "run_times": {"this_property": ["Our DFT code, r²SCAN single point, 2 runs (4 atoms): 3 s (4×4×4 k-mesh) and 3 s (6×6×6 k-mesh) on 4 vCPUs (AMD EPYC).", "Our DFT code, r²SCAN single point with band energies, 2 runs (4 atoms, 4×4×4 k-mesh): 3 s (bands at 11 k-points) and 4 s (bands at 32 k-points) on 4 vCPUs (AMD EPYC).", "Our DFT code, HSE06 single point with band energies (4 atoms, 4×4×4 k-mesh, bands at 1 k-point): 14 s on 16 vCPUs (AMD EPYC).", "Our DFT code, r²SCAN single point with band energies (4 atoms, 5×5×5 k-mesh, bands at 4 k-points): 5 s on 4 vCPUs (AMD EPYC).", "Our DFT code, r²SCAN DFPT Γ-point phonons, permittivity and Born charges with their ground state (4 atoms, 5×5×5 k-mesh, further k-points of its own for the field's response): 35 s on 4 vCPUs (AMD EPYC).", "pydefect, finite-size charge corrections, 14 runs: 2 to 3 s each on 4 vCPUs, summing to 32 s.", "Its runs, timed or not, include those on the perfect crystal, and the semilocal search for the defect's structures."]}}